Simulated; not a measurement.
{"formula": "ZnAs2", "space_group": "P2_1/c", "property": "relaxed structure and ground state", "method": {"name": "OFR2", "program": "VASP 6.6.1", "in_general": "The crystal is relaxed with density functional theory in VASP, a plane-wave PAW code, using OFR2, a meta-GGA functional that takes the density's Laplacian in place of the orbitals' kinetic energy, with spin. DFT starts from a learned potential's guess (PET-MAD or PET-OMat) where that lies near the starting structure, and from the starting structure too where the guess goes far. A few collinear magnetic orders are tried wherever a moment survives, and the relaxation keeps the starting symmetry unless such an order lowers it. All this is at 0 K, for perfectly ordered crystals, without zero-point energy, spin–orbit coupling, a Hubbard U or long-range dispersion forces. VASP gives the energies, forces and stresses, and our own optimiser moves the atoms and the cell, with the stress corrected for the finite cutoff. In our tests 14 of 17 magnets with up to four atoms gave a result, for 4 to 38 core-hours each, and most larger ones hadn't after three hours on 16 CPUs. Its stress missed its energy's slope by enough to move the volumes of elemental H, Mn and Fe by 4 to 5%, and its forces on Zr were noisy by up to 0.08 eV/Å. Two elements that it doesn't take here converged in it to energies that seem too low by over 0.1 eV per atom, and a compound could do the same.", "caveats": ["In our tests this functional took one or more elements, which it isn't run on, to energies that seem too low by over 0.1 eV per atom. A compound could do the same."]}, "values": {"volume_Å3_per_atom": 22.79, "density_g_per_cm3": 5.23, "formation_energy_eV_per_atom": -0.182, "band_gap_eV": 0.4, "least_direct_gap_eV": 0.4, "magnetic_order": "none"}, "structure": {"cell": {"a": 9.193, "b": 7.645, "c": 7.971, "beta": 102.51}, "sites": [["Zn", "4e", 0.0824, 0.2496, 0.3947], ["Zn", "4e", 0.3887, 0.6002, 0.2225], ["As", "4e", 0.0654, 0.7438, 0.8921], ["As", "4e", 0.2378, 0.5125, 0.4315], ["As", "4e", 0.2438, 0.5075, 0.9367], ["As", "4e", 0.3862, 0.577, 0.719]], "relaxed_in": "OFR2", "starting_structure": "a measured one from the Crystallography Open Database", "before_relaxation": {"space_group": "P2_1/c", "cell": {"a": 9.287, "b": 7.691, "c": 8.01, "beta": 102.28}, "sites": [["Zn", "4e", 0.0809, 0.2479, 0.3957], ["Zn", "4e", 0.3925, 0.5963, 0.2207], ["As", "4e", 0.0691, 0.7468, 0.8919], ["As", "4e", 0.2401, 0.513, 0.4345], ["As", "4e", 0.2414, 0.5082, 0.9368], ["As", "4e", 0.3803, 0.5776, 0.7226]]}}, "measured": ["Measured at an unlisted temperature: a = 9.287 Å, b = 7.691 Å, c = 8.010 Å and β = 102.28° (Fleet, Acta Crystallographica B 30, 122, 1974; COD 2106677). The relaxed volume is 2.2% smaller. In the measured cell, the relaxed fractional coordinates put every atom within 0.07 Å of its measured place."], "notes_on_the_results": {"notes": ["Relaxed ZnAs₂: space group P2_1/c, 24 atoms in the primitive cell, 22.79 Å³ per atom, 5.23 g/cm³", "Neighbours: Zn1 has 4 As at 2.39 to 2.45 Å [ZnAs₄ tetrahedron]. Zn2 has 4 As (1 at 2.43, 1 at 2.47 and 2 at 2.48 Å) [ZnAs₄ tetrahedron, angles 106 to 124°]. As1 has 2 Zn at 2.39 and 2.40 Å and 2 As at 2.41 and 2.42 Å. As2 has 2 As at 2.42 and 2.45 Å and 2 Zn at 2.45 and 2.48 Å. As3 has 2 As at 2.41 and 2.45 Å and 2 Zn at 2.44 and 2.48 Å. As4 has 2 Zn at 2.43 and 2.47 Å and 2 As at 2.45 Å. The shortest Zn–Zn distance is 3.99 Å.", "Formation energy: −0.182 eV per atom, from hcp Zn (space group P6_3/mmc) and grey As (space group R-3m).", "Magnetism: no moments survive from a start with parallel spins.", "Band gap (OFR2): 0.40 eV, direct, at Γ."]}, "run_times": {"this_calculation": ["The learned potential PET-MAD, first guess at the structure, which DFT may not use (24 atoms): 23 s on 4 vCPUs (AMD EPYC).", "VASP, OFR2 single point, 3 runs (24 atoms): from 4.1 min (12 k-points, spin-polarised, light settings) to 18 min (40 k-points) on 16 vCPUs (AMD EPYC), summing to 39 min.", "The learned potential PET-OMat, finite-difference Hessian to precondition DFT's relaxation (24 atoms): 9 s on 4 vCPUs (AMD EPYC).", "VASP, OFR2 relaxation (24 atoms, 3×3×3 k-mesh, 4 steps): 14 min on 32 vCPUs (Intel Xeon).", "VASP, OFR2 single point with band energies (24 atoms, 40 k-points, bands at 104 k-points): 21 min on 32 vCPUs (AMD EPYC).", "Together these used 29 vCPU-hours."]}}